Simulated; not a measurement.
{"formula": "ZrCoAl5", "space_group": "P4/mmm", "property": "relaxed structure and formation energy", "method": {"name": "r²SCAN", "program": "dft", "known_error": "On alloys and other crystals with few anions or none in our tests, it missed measured formation enthalpies by 0.05 eV per atom and volumes by 1.5% on average. Its competing phases and elements may have used one too. Put on one zero, their energies agreed within 0.13 meV per atom in nine of ten, but about one magnetic run in fifty ended in another state."}, "notes": ["A learned potential took the relaxation's first steps, and DFT finished it. No distortion of lower symmetry was looked for, except any that an order of spins or orbitals brings, so the crystal may be unstable against one.", "The hull is built from a list of measured and predicted phases of these elements, in the same method. Most of those were relaxed by a learned potential and then loosely by DFT, which in a few left the potential's cell as it was.", "In our tests the cohesive energies of 22 transition metals missed by 0.4 eV per atom on average, and a compound carries its elements' errors in proportion.", "The states at the Fermi level are averaged over about 0.1 eV.", "A label such as Al1 counts that element's sites, in the structure's order.", "The formation energy is relative to ω-Zr (lower in r²SCAN than its usual form), ferromagnetic fcc Co (lower in r²SCAN than its usual form) and fcc Al.", "Our list of phases has no other structure of this formula, so none was compared.", "r²SCAN puts the magnetic metals Cr, Fe and Co too low in energy beside many of their compounds, so one that has been made can seem unstable, most of all where that element is among its competing phases. In our tests, the formation energies of CoSb, Co₂P, Zr₂Co, HfCo₂, FeGe, FeSi and Cr₃Si lay about 0.1 to 0.2 eV per atom above measured ones, but those of Pt's alloys with Cr or Fe (CrPt₃, FePt, FePt₃ and Fe₃Pt) lay about as far below."], "values": {"formation_energy_eV_per_atom": -0.495, "energy_above_hull_meV_per_atom": 0, "cohesive_energy_eV_per_atom": 4.55, "band_gap_eV": 0.0, "states_at_fermi_level_per_eV_per_atom": 0.29, "unenhanced_sommerfeld_coefficient_mJ_per_K2_per_mol_of_atoms": 0.67, "density_g_per_cm3": 4.24, "volume_Å3_per_atom": 15.94, "magnetic_order": "none", "dimensions_of_bonding": 3, "is_polar": false, "nearest_neighbours_Å": {"Co–Al": 2.42, "Al–Al": 2.58, "Zr–Al": 2.89}, "neighbours": {"Zr": "12 Al at 2.89 Å [cuboctahedron]", "Co": "8 Al at 2.42 Å [cube]", "Al1": "8 Al at 2.89 Å and 4 Zr at 2.89 Å [cuboctahedron]", "Al2": "2 Co at 2.42 Å, 7 Al (1 at 2.58 and 6 at 2.89 Å) and 2 Zr at 2.89 Å"}, "shortest_distances_of_other_pairs_Å": {"Zr–Co": 3.33}, "lowest_mixture_of_other_formulas": [{"formula": "Zr2CoAl8", "space_group": "P4/mmm", "share_of_atoms": 0.786, "formation_energy_eV_per_atom": -0.502, "structure_is_from": "Alexandria"}, {"formula": "Co2Al5", "space_group": "P6_3/mmc", "share_of_atoms": 0.167, "formation_energy_eV_per_atom": -0.408, "structure_is_from": "the Materials Project"}, {"formula": "CoAl", "space_group": "Pm-3m", "share_of_atoms": 0.048, "formation_energy_eV_per_atom": -0.537, "structure_is_from": "the Materials Project"}], "energy_above_that_mixture_meV_per_atom": -6}, "structure": {"cell": {"a": 4.091, "c": 6.668}, "sites": [["Zr", "1a", 0, 0, 0], ["Co", "1b", 0, 0, 0.5], ["Al", "1c", 0.5, 0.5, 0], ["Al", "4i", 0, 0.5, 0.3066]], "relaxed_in": "r²SCAN", "before_relaxation": {"source": "a calculated one from the Open Quantum Materials Database", "space_group": "P4/mmm", "cell": {"a": 4.105, "c": 6.713}, "sites": [["Zr", "1a", 0, 0, 0], ["Co", "1b", 0, 0, 0.5], ["Al", "1c", 0.5, 0.5, 0], ["Al", "4i", 0, 0.5, 0.3061]]}}, "notes_on_the_results": {"notes": ["The relaxed crystal is itself among the listed phases, one built by analogy with a form of ZrCoGa₅.", "No lower state came from starting with parallel or opposed spins."]}, "run_times": {"relaxation_and_ground_state": ["The learned potential PET-OMat, first guess at the structure, which DFT may not use (7 atoms): 7 s on 4 vCPUs (AMD EPYC).", "r²SCAN single point, 10 runs: from 6 s (7 atoms, 96 k-points, spin-polarised) to 20 s (14 atoms, 144 k-points, spin-polarised, light settings) on 4 vCPUs (AMD EPYC), summing to 1.8 min.", "r²SCAN relaxation (7 atoms, 384 k-points, 4 steps): 12 s on 4 vCPUs (AMD EPYC).", "r²SCAN single point with band energies (7 atoms, 384 k-points, bands at 193 k-points): 10 s on 4 vCPUs (AMD EPYC).", "Together these used 9.1 vCPU-minutes."]}}